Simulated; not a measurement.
{"series": "Core levels after a step on Si(100)-(2×1), with one H on each dimer atom: MCl₃ binds at Si–H and loses Cl as HCl", "what_changes": "the central atom M", "about": "These values are gathered from the members' own records, and the series may have further members that aren't given here. A pair of members is compared in the methods that have both. The methods disagree on it if two put it in opposite orders, each by more than any stated margin, and it's otherwise too close to tell if one is within that margin. Signs are counted likewise. A percentage is null where the mean size is within the margin. Agreement between methods doesn't show that they're right.", "quantities": [{"quantity": "Cl 2p3/2 binding energy from the clean face's vacuum level, in eV", "methods_and_checks": ["Plane-wave PAW DFT in VASP 6.6.1, as the difference of total energies with and without a core hole, corrected on a surface for the hole's periodic images. Each functional takes the same structure, which r²SCAN+rVV10 in our DFT code relaxed, mostly from a learned potential's proposal. Each element's binding energies are tied to one measured line, so the functionals' agreement on their size shows little, and it's their changes between members that test them. The runs have a frozen core, and on our test molecules r²SCAN's 2p shifts of Al, Si, P and S were on average 6 to 7% larger than all-electron PySCF's, by up to 0.6 eV, and some metals' were off by as large a share or more. A small shift whose initial- and final-state parts nearly cancel can be off by a larger one. A member with unlike atoms of an element gives the sort that its note names. Unless the quantity names an element, that atom can be of another element from one member to the next, as the one that binds comes first. Outside metals each face has its own zero, its vacuum level, so a change of binding energy between faces includes that of their potentials, and spectra wouldn't show it as it stands. Members can differ in their site and coverage, and their own records have the known errors."], "members": [{"member": "Al (monomer)", "note": "2p3/2 of Cl in AlCl2, bonded to Al; its sort is unchecked against measurements", "r²SCAN": 204.25, "HSE06": 204.22, "PBEsol": 204.2}, {"member": "B", "note": "2p3/2 of Cl in BCl2, bonded to B; its sort is unchecked against measurements", "r²SCAN": 204.71, "HSE06": 204.74, "PBEsol": 204.65}, {"member": "Sb", "note": "2p3/2 of Cl in Cl2Sb, bonded to Sb; its own record has a doubt; its sort is unchecked against measurements. Its energy was slow to settle, probably as electrons drifted into a level that the hole pulls down, so every functional's value may include some or all of that transfer.", "r²SCAN": 203.67, "HSE06": 203.64, "PBEsol": 203.72}], "agreement": {"margin": 0.1, "all methods": {"on_each_member's_sign": {"agree": 3, "disagree": 0}, "on_each_pair's_order": {"agree": 3, "disagree": 0}}, "HSE06 against r²SCAN": {"on_each_member's_sign": {"agree": 3, "disagree": 0}, "on_each_pair's_order": {"agree": 3, "disagree": 0}, "mean_difference": -0.01, "mean_absolute_difference_as_percent_of_the_mean_size": 0.0, "mean_absolute_difference_in_changes_between_members_as_percent_of_their_mean_size": 5.8}, "PBEsol against r²SCAN": {"on_each_member's_sign": {"agree": 3, "disagree": 0}, "on_each_pair's_order": {"agree": 3, "disagree": 0}, "mean_difference": -0.02, "mean_absolute_difference_as_percent_of_the_mean_size": 0.0, "mean_absolute_difference_in_changes_between_members_as_percent_of_their_mean_size": 10.6}}}, {"quantity": "shift from the substrate's own line, of a surface atom that the species has changed, in eV", "methods_and_checks": ["Plane-wave PAW DFT in VASP 6.6.1, as the difference of total energies with and without a core hole, corrected on a surface for the hole's periodic images. Each functional takes the same structure, which r²SCAN+rVV10 in our DFT code relaxed, mostly from a learned potential's proposal. Each element's binding energies are tied to one measured line, so the functionals' agreement on their size shows little, and it's their changes between members that test them. The runs have a frozen core, and on our test molecules r²SCAN's 2p shifts of Al, Si, P and S were on average 6 to 7% larger than all-electron PySCF's, by up to 0.6 eV, and some metals' were off by as large a share or more. A small shift whose initial- and final-state parts nearly cancel can be off by a larger one. A member with unlike atoms of an element gives the sort that its note names. Unless the quantity names an element, that atom can be of another element from one member to the next, as the one that binds comes first. Outside metals each face has its own zero, its vacuum level, so a change of binding energy between faces includes that of their potentials, and spectra wouldn't show it as it stands. Members can differ in their site and coverage, and their own records have the known errors."], "members": [{"member": "Al (monomer)", "note": "2p3/2 of surface Si bonded to 3 Si, and to Al of the species; its sort is unchecked against measurements", "r²SCAN": 0.03, "HSE06": 0.06, "PBEsol": 0.05}, {"member": "B", "note": "2p3/2 of surface Si bonded to 3 Si, and to B of the species; its sort is unchecked against measurements", "r²SCAN": 0.06, "HSE06": 0.07, "PBEsol": 0.04}, {"member": "Sb", "note": "2p3/2 of surface Si bonded to 3 Si, and to Sb of the species; its own record has a doubt; its sort is unchecked against measurements. Its energy was slow to settle, probably as electrons drifted into a level that the hole pulls down, so every functional's value may include some or all of that transfer.", "HSE06": 0.27, "PBEsol": 0.27}]}]}